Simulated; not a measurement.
{"formula": "BaCuSi2O6", "space_group": "I4/mmm", "property": "surface energy and band edges", "of": {"face": "(1 0 1)", "termination": "2 O, with Cu at 0.35 Å beneath it as cut"}, "method": {"name": "r²SCAN on a slab, with HSE06 for the band edges that are marked so", "program": "dft"}, "notes": ["The cut breaks 12.9 Ba–O (2.92 to 3.21 Å) and 8.6 Cu–O (1.93 Å) bonds per nm², for the two new faces together.", "The slab is bare and stoichiometric. A learned potential (PET-OMat) chose its cut and starting positions, from which r²SCAN relaxed it, with its middle held.", "The remaining notes are on the crystal's structure and ground state.", "r²SCAN can choose the wrong magnetic order, or give one to a crystal that really has none."], "caution": "Some of these results are doubtful; see the notes after them.", "structure": {"cell": {"a": 7.117, "c": 10.972}, "sites": [["Ba", "4d", 0, 0.5, 0.25], ["Cu", "4e", 0, 0, 0.3762], ["Si", "8h", 0.2264, 0.2264, 0], ["O", "8i", 0.265, 0, 0], ["O", "16m", 0.1916, 0.1916, 0.3743]], "relaxed_in": "r²SCAN", "starting_structure": "a calculated one from the Materials Project", "slab": {"atoms": 60, "thickness_A": 17.9, "surface_cell": {"a": 7.12, "b": 7.44, "gamma": 118.6}}}, "values": {"surface_energy_J_per_m2": null, "ionisation_energy_eV": null, "electron_affinity_eV": null}, "ground_state": {"method": "r²SCAN", "program": "dft", "energy_above_hull_meV_per_atom": 7, "magnetic_order": "antiferromagnetic"}, "notes_on_the_results": {"notes": ["The slab, or the cell that it's set against, may not have kept the crystal's state of spins and orbitals, since the slab has under a quarter of that cell's gap. So its figures are unreliable, and none is given as a value.", "The remaining notes are on the crystal's structure and ground state.", "The crystal lies 7 meV per atom above another structure of this formula, a measured one (COD 2102629) in space group I4_1/acd.", "Without a U, the gap in r²SCAN of a compound with moments on an open d shell can be several times too narrow."], "on_the_method": {"known_error": "None applies, since it gives no value."}}, "run_times": {"this_property": ["The learned potential PET-OMat, first guess at the structure, which DFT may not use (20 atoms): 11 s on 4 vCPUs (AMD EPYC).", "The learned potential PET-OMat, screening and relaxations of candidate slabs, 4 runs: from 2.1 min (at most 96 atoms, 1 face) to 20 min (at most 200 atoms, 6 faces) on 16 vCPUs, summing to 48 min.", "r²SCAN relaxation in a fixed cell, 7 runs (spin-polarised, cell with vacuum): from 29 s (40 atoms, 9 k-points, 5 steps) to 13 min (100 atoms, 20 k-points, 10 steps) on 16 vCPUs (AMD EPYC), summing to 28 min.", "r²SCAN single point, 8 runs (spin-polarised): from 20 s (40 atoms, 9 k-points, cell with vacuum) to 15 min (100 atoms, 48 k-points, cell with vacuum) on 16 vCPUs (AMD EPYC), summing to 23 min.", "r²SCAN single point, 4 runs (spin-polarised): from 68 s (20 atoms, 45 k-points) to 3.4 min (20 atoms, 120 k-points) on 4 vCPUs (AMD EPYC), summing to 9.6 min.", "r²SCAN single point with band energies, 3 runs (spin-polarised, cell with vacuum): from 82 s (60 atoms, 9 k-points, bands at 16 k-points) to 17 min (100 atoms, 48 k-points, bands at 14 k-points) on 16 vCPUs (AMD EPYC), summing to 21 min.", "r²SCAN single point with band energies (20 atoms, 3×3×3 k-mesh, bands at 1 k-point, spin-polarised): 31 s on 4 vCPUs (AMD EPYC).", "HSE06 single point with band energies (20 atoms, 3×3×3 k-mesh, bands at 3 k-points, spin-polarised): 87 s on 16 vCPUs (AMD EPYC).", "HSE06 single point, 2 runs (40 atoms, spin-polarised, cell with vacuum): 26 min (4 k-points) and 54 min (9 k-points) on 16 vCPUs (AMD EPYC).", "HSE06 single point, with its SCF unconverged (40 atoms, 9 k-points, spin-polarised, cell with vacuum): 4.8 min on 16 vCPUs (AMD EPYC).", "Together these used 55 vCPU-hours.", "These runs were for 3 cuts of its faces together."]}}